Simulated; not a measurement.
{"formula": "BaZnF6", "space_group": "R-3m", "property": "refractive index and optical absorption", "method": {"name": "r²SCAN by independent particles, moved to HSE06's gap, without excitons, local fields, phonons or spin–orbit coupling", "program": "dft", "known_error": "We have no test on magnets, and in our tests on 54 other crystals with direct gaps over 1.2 eV, it missed the refractive index measured below the gap by 3% on average."}, "notes": ["The onsets share the error of HSE06's gap. We have no test on such magnets, and in our tests on 44 magnetic insulators of 3d metals HSE06 missed the measured gap by 0.7 eV on average.", "The remaining notes are on the crystal's structure and ground state.", "r²SCAN can choose the wrong magnetic order, or give one to a crystal that really has none."], "caution": "Some of these results are doubtful; see the notes after them.", "structure": {"cell": {"a": 7.42, "c": 7.068}, "sites": [["Ba", "3a", 0, 0, 0], ["Zn", "3b", 0, 0, 0.5], ["F", "18h", 0.1158, 0.8842, 0.661]], "relaxed_in": "r²SCAN", "starting_structure": "a calculated one from the Alexandria database"}, "values": {"refractive_index_at_long_wavelengths": 2.1, "electronic_permittivity": 4.4, "refractive_index_at_589_nm": 2.89, "refractive_index_at_589_nm_by_polarisation": {"across c": 2.77, "along c": 3.11}, "birefringence_at_long_wavelengths": 0.103, "birefringence_at_589_nm": 0.335, "abbe_number": null, "onset_of_direct_absorption_at_1_per_μm_eV": 2.0, "onset_above_band_gap_eV": 0.15, "onset_of_direct_absorption_at_10_per_μm_eV": 2.24, "direct_absorption_at_589_nm_per_μm": 2.5, "efficiency_of_an_ideal_solar_cell_0.5_μm_thick_by_direct_absorption_percent": 20.8}, "ground_state": {"method": "r²SCAN", "program": "dft", "energy_above_hull_meV_per_atom": 75, "magnetic_order": "antiferromagnetic"}, "notes_on_the_results": {"notes": ["Every transition is moved up by 1.40 eV, which makes the least direct gap 1.93 eV, as in HSE06. The band gap in HSE06 is 1.85 eV, and without phonons nothing is absorbed between the two.", "The transition across r²SCAN's least direct gap is forbidden or nearly so: its Kane energy 2|p|²/m is under 0.01 eV. The first transition at that point whose mean Kane energy is 1 eV or more lies 2.37 eV higher.", "Some polarisation reaches 1 per μm at 1.99 eV, and at 2.14 eV all of them do, a spread of 0.15 eV. By axis, it is first reached at 1.99 eV across c and 2.14 eV along c.", "Up to 9 eV, the mean ε₂, smoothed by 0.1 eV, has peaks of 9.1 at 2.6 eV and 8.3 at 4.4 eV.", "Light of 589 nm lies above the direct gap, so the index there is the real part of a complex one, which we haven't tested and which can change fast with the wavelength. The mean index rises by 0.6647 from 656 to 486 nm, for an Abbe number of 2.9, which doesn't count, since the crystal absorbs at or near those wavelengths.", "Sunlight (AM1.5G) offers 18.3 mA/cm² above the band gap of 1.85 eV, of which a film 500 nm thick on a mirror, with no reflection at its front, absorbs 14.6 by direct transitions. With only the radiative loss of a perfect absorber with that gap, a film's efficiency would be 20.8%. That is as uncertain as the absorption near the edge.", "The shift exceeds the gap that it corrects, so the strength of the absorption near the edge is uncertain. Where that absorption is strong, the index is uncertain too, even at long wavelengths. In a magnet one shift for all transitions is crude, and those within an ion's own shell, which colour many such crystals, are missing.", "The remaining notes are on the crystal's structure and ground state.", "In r²SCAN, a gap as narrow as this crystal's is often half the real one, or less."]}, "run_times": {"this_property": ["HSE06 single point with band energies (32 atoms, 25 k-points, bands at 4 k-points, spin-polarised): 72 s on 16 vCPUs (AMD EPYC).", "r²SCAN single point with independent-particle optics (32 atoms, 108 k-points, 244 bands, k·p interpolation between the k-points, spin-polarised): 54 s on 16 vCPUs (AMD EPYC).", "r²SCAN single point with independent-particle optics (32 atoms, 108 k-points, 1 k-point for the optics, 61 empty bands, spin-polarised): 30 s on 16 vCPUs (AMD EPYC).", "Together these used 42 vCPU-minutes."]}}